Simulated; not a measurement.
{"formula": "SrHgPb", "space_group": "P6_3mc", "property": "plasma frequency and Fermi velocity", "method": {"name": "r²SCAN", "program": "The DFT code and BoltzTraP2 26.3.1", "known_error": "In our tests on 28 metals, its plasma frequencies missed the measured ones by 13% in the median and were mostly too high, most of all in the magnets Fe and FeSn, at 1.7 and 2.6 times the measured."}, "notes": ["BoltzTraP2 interpolated the bands from 3888 irreducible k-points. The sums over the Fermi surface are at 300 K, without spin–orbit coupling. The plasma frequency is Drude's, unscreened. All electrons are taken to have one mean free path λ, which isn't calculated. Correlations that make electrons heavier are left out."], "caution": "The crystal's structure or ground state is in some doubt; see the notes after the results.", "structure": {"cell": {"a": 5.047, "c": 8.3}, "sites": [["Sr", "2a", 0, 0, 0], ["Hg", "2b", "1/3", "2/3", 0.1933], ["Pb", "2b", "1/3", "2/3", 0.7864]], "relaxed_in": "r²SCAN", "starting_structure": "a calculated one from the Materials Project"}, "values": {"plasma_frequency_eV": 1.78, "rms_fermi_velocity_1e5_m_per_s": 5.21, "resistivity_times_mean_free_path_1e-16_ohm_m2": 90.2, "lowest_plasma_frequency_eV": 1.58, "highest_plasma_frequency_eV": 1.87, "resistivity_times_mean_free_path_along_best_axis_1e-16_ohm_m2": 86.4, "resistivity_times_mean_free_path_along_worst_axis_1e-16_ohm_m2": 98.9}, "ground_state": {"method": "r²SCAN", "program": "dft", "energy_above_hull_meV_per_atom": 0, "magnetic_order": "none"}, "notes_on_the_results": {"notes": ["The plasma frequency is 1.87 eV in the ab plane and 1.58 along c, with a root mean square of 1.78. On their own k-mesh, these sums have 0.14 states per eV and atom at the Fermi level.", "The resistivity times λ is 86.4 × 10⁻¹⁶ Ω m² in the ab plane and 98.9 along c, with a harmonic mean of 90.2.", "The remaining notes are on the crystal's structure and ground state.", "Learned potentials relaxed some other structures of this formula and put them higher, and DFT didn't calculate them, so one may still be lower.", "Spin–orbit coupling takes the ground state's density of states at the Fermi level from 0.12 to 0.16 per eV per atom."]}, "run_times": {"this_property": ["r²SCAN single point with band energies, 2 runs (6 atoms, 320 k-points): 19 s (bands at 48 k-points) and 28 s (bands at 105 k-points) on 4 vCPUs (AMD EPYC).", "r²SCAN single point with band energies, 10 runs (6 atoms, 320 k-points): from 9 s (bands at 222 k-points) to 39 s (bands at 1,944 k-points) on 16 vCPUs, summing to 3.6 min.", "BoltzTraP2, band interpolation and Boltzmann transport, 5 runs (6 atoms, 4 bands): from 4 s (48 irreducible k-points) to 27 s (1,524 irreducible k-points) on 4 vCPUs (AMD EPYC), summing to 50 s.", "BoltzTraP2, band interpolation and Boltzmann transport (6 atoms, 4 bands, 3,888 irreducible k-points): 93 s on 32 vCPUs (AMD EPYC).", "Together these used 1.9 vCPU-hours."]}}